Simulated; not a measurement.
{"material": "amorphous SiO₂/largely crystalline HfO₂ with an oxide layer of 75% Nb and 25% Th", "family": "dipole layers between amorphous silica and largely crystalline hafnia", "design": {"dopant": "Nb", "codopant": "Th", "share": 25}, "added_cations_1e14_per_cm2": {"Nb": 5.44, "Th": 1.81}, "method": "Learned potentials made this structure. NEP89 quenched the two films, and PET-MAD relaxed them, and then, with every mass set to 25 u, melted the middle of the stack at 5000 K, held it at 3200 K for 4.5 ps, cooled it to 1400 K in 9 ps and then to 100 K, and relaxed it. r²SCAN at 500 eV (PAW, Γ point, dipole correction) then relaxed it for up to 12 steps, towards 0.12 eV/Å. Atoms tagged 0 stayed where the potentials put them, and those tagged 2 moved as one body. The undoped stacks' and crystalline oxides' values were calculated beforehand in the DFT code, with the same PAW files. A threshold shift is the vacuum step of a blank, which is the same stack with a layer of HfO₂, less this stack's.", "check_against_measurements": "This method missed its check: for six elements, differences between mean shifts were 0.32 V off, where 0.25 was allowed and predicting no change gives 0.44. That supports a large change's direction, and not its size. The other quantities are unchecked. No measured shift was compared for Nb. No measured shift was compared for Th.", "limits": "There is no silicon channel, gate metal or fixed charge, and the layer was put at the interface by hand. The potentials have no explicit long-range electrostatics. PET-MAD's energies favour large dipoles more than r²SCAN's do, so it probably exaggerates differences between layers. The slab's free faces can set its gap. The melt's height is fixed by an assumed volume for each oxide, which the added thickness mostly repeats.", "note": "This is one small glass. Its step scatters from glass to glass by 0.6 to 1.2 V, depending on the layer, so only the mean of many is a prediction. A state's shares are as the DFT code divides it among the atoms, and another division would give other shares.", "zero_of_the_shifts": "The blank only adds HfO₂ to HfO₂, which should shift nothing, yet its vacuum step lies 0.26 ± 0.05 V from that of the stack with no layer, for an unknown cause. So the zero of these shifts is unsure by about that much, and those from the blank were mostly more negative than the measured ones. This layer's mean shift is negative from the blank and positive from the stack with no layer, so the calculation doesn't show which way it moves a threshold.", "threshold_shift_of_all_cells_V": {"mean": -0.131, "standard_error": 0.058, "cells": 126, "mean_from_the_stack_with_no_layer": 0.15}, "r2SCAN": {"vacuum_step_hafnia_less_silica_eV": -1.257, "slab_gap_eV": 2.924, "highest_filled_state_shares": {"O": 0.94, "Si": 0.0, "Hf": 0.06, "Nb": 0.0, "Th": 0.0}, "lowest_empty_state_shares": {"O": 0.31, "Si": 0.01, "Hf": 0.06, "Nb": 0.63, "Th": 0.0}, "threshold_shift_V": -0.418, "largest_force_left_eV_per_angstrom": 0.509, "dopants": {"Nb": {"effective_coordination_number": 4.89, "oxygen_bond_angstrom": 1.935, "share_of_its_oxygens_on_Si": 0.29, "share_of_its_oxygens_on_Hf": 0.68}, "Th": {"effective_coordination_number": 5.56, "oxygen_bond_angstrom": 2.333, "share_of_its_oxygens_on_Si": 0.64, "share_of_its_oxygens_on_Hf": 0.27}}, "Si_O_Si_bridges": 42, "oxygens_on_one_Si": 13, "O_O_bonds": 0}, "structure_from_the_learned_potentials": {"cell_angstrom": [10.5, 10.5, 30.0], "elements": "O O O Si O O O Si Si Si O O O O Si O O O O O O O O O O Si Si O O O Si Si O Si O O Si O O O Si Si Si O Si O O Si O O O O O O O O Si O Si O O Si Si O Si O Si Si O Si O O O Hf O O Hf O O Hf O O O Hf O O Hf Hf Hf O O Hf Hf O O O Hf Hf O O O O O O O Hf O Hf Hf Hf O O O O O O O Hf O O Hf O O Hf O Hf O O O Hf Hf O Hf O O O O O O O O Hf Hf O O O O O Nb Nb O Th O Th O O Nb O O O Nb Nb Nb O O O O O O O O", "tags": "100111011010110110000010100110101110001000001010011100100010110000110111221221111112122221112211212222122111121212221111221121111111212112222121111111111111111111111111111", "positions_angstrom": [[6.716, 4.863, 19.034], [8.244, 7.063, 5.27], [1.873, 1.411, 7.089], [2.128, 5.468, 11.66], [9.269, 6.586, 14.318], [2.297, 6.318, 10.302], [1.326, 9.439, 7.358], [7.649, 6.354, 11.247], [9.517, 2.493, 9.675], [7.905, 9.722, 8.565], [7.867, 9.822, 15.061], [9.821, 8.393, 6.548], [8.181, 7.817, 11.688], [1.881, 3.949, 11.18], [4.308, 3.884, 6.478], [2.253, 1.3, 11.143], [4.517, 4.133, 10.602], [9.495, 9.501, 8.894], [7.973, 9.884, 5.354], [5.726, 4.216, 5.754], [7.394, 2.097, 5.622], [3.8, 10.243, 7.583], [4.02, 2.367, 16.408], [7.485, 3.846, 7.671], [7.663, 5.968, 9.635], [7.238, 3.66, 6.058], [0.405, 1.994, 6.838], [10.39, 2.351, 11.067], [6.5, 2.176, 14.979], [1.698, 5.361, 7.825], [4.545, 0.065, 12.58], [2.68, 9.256, 8.206], [3.549, 5.549, 12.46], [2.07, 10.182, 11.214], [8.315, 1.541, 10.038], [7.784, 0.582, 7.684], [1.443, 4.853, 6.294], [3.001, 4.612, 5.784], [6.121, 5.999, 11.732], [8.394, 4.509, 5.28], [8.338, 4.94, 8.529], [3.43, 1.327, 7.478], [1.965, 6.646, 8.764], [0.536, 7.417, 8.821], [8.454, 3.607, 17.058], [4.382, 4.26, 8.082], [9.268, 4.083, 9.534], [0.031, 8.687, 7.95], [7.431, 8.528, 7.526], [2.389, 9.605, 9.749], [7.01, 7.518, 15.747], [5.21, 0.574, 11.224], [0.649, 3.451, 6.201], [0.347, 5.81, 5.491], [7.014, 9.992, 9.881], [4.195, 2.248, 6.391], [9.213, 5.822, 5.806], [9.158, 5.789, 7.433], [4.969, 4.871, 11.972], [9.852, 1.128, 5.958], [0.803, 5.918, 12.546], [1.378, 2.519, 11.67], [8.248, 0.815, 6.13], [3.086, 7.684, 8.145], [8.273, 8.459, 6.111], [10.147, 2.132, 8.233], [9.854, 5.572, 13.218], [4.743, 3.169, 9.333], [3.798, 1.894, 8.95], [6.718, 1.04, 10.538], [0.564, 9.825, 11.67], [3.213, 9.686, 12.26], [9.136, 1.012, 22.455], [5.212, 9.849, 23.156], [7.524, 0.186, 18.871], [3.938, 2.706, 24.353], [5.411, 6.17, 22.843], [2.394, 9.737, 20.7], [9.486, 7.859, 22.12], [3.159, 4.689, 20.444], [9.626, 5.818, 20.002], [7.28, 2.541, 17.647], [9.786, 1.349, 18.305], [2.832, 7.732, 24.099], [7.674, 4.872, 16.462], [1.044, 4.382, 22.66], [5.305, 2.636, 22.813], [7.766, 0.97, 23.991], [0.374, 6.379, 22.643], [1.731, 4.504, 18.824], [4.939, 2.596, 20.784], [6.461, 6.182, 17.501], [2.592, 4.385, 23.962], [3.393, 9.687, 24.548], [8.935, 3.992, 22.182], [7.219, 6.602, 21.774], [10.473, 2.58, 22.92], [3.404, 0.884, 20.331], [6.011, 8.118, 23.644], [6.86, 5.957, 24.34], [3.798, 4.29, 22.317], [6.326, 4.355, 22.436], [9.737, 7.08, 17.032], [8.726, 9.491, 23.953], [1.137, 8.327, 23.19], [0.317, 6.027, 18.364], [2.37, 2.611, 20.453], [7.963, 0.633, 16.86], [7.94, 5.024, 20.676], [7.987, 7.591, 23.514], [1.707, 9.058, 16.838], [9.134, 2.639, 24.472], [10.141, 8.941, 14.358], [1.461, 2.715, 24.525], [1.562, 6.141, 24.404], [1.116, 0.724, 22.984], [4.926, 1.021, 18.892], [5.845, 9.479, 19.021], [4.277, 8.37, 15.737], [4.505, 6.016, 17.184], [10.223, 9.82, 22.391], [3.865, 7.76, 22.441], [1.798, 7.32, 18.906], [3.028, 7.555, 17.17], [6.149, 0.026, 24.73], [3.178, 4.329, 16.828], [7.451, 2.808, 20.262], [4.27, 3.864, 18.661], [9.74, 4.032, 17.989], [3.153, 7.898, 20.458], [0.797, 2.697, 19.036], [6.774, 7.787, 18.555], [7.898, 4.283, 23.838], [4.478, 6.174, 20.522], [6.429, 0.908, 22.426], [1.953, 6.266, 21.195], [5.542, 9.632, 13.523], [6.659, 2.722, 24.321], [9.29, 6.016, 23.85], [3.815, 0.91, 22.477], [4.017, 5.998, 24.362], [8.795, 1.134, 20.17], [2.691, 1.106, 24.124], [9.877, 10.035, 20.496], [6.119, 2.39, 9.725], [0.804, 0.863, 15.741], [5.635, 3.761, 12.994], [1.896, 5.962, 16.699], [9.07, 8.075, 15.558], [4.684, 2.669, 14.732], [4.081, 1.298, 13.578], [7.873, 2.858, 13.354], [6.075, 10.204, 16.82], [9.079, 9.825, 12.517], [7.388, 1.071, 12.154], [4.06, 8.52, 18.654], [0.383, 2.535, 14.832], [1.87, 0.994, 18.519], [10.303, 2.45, 20.691], [9.0, 2.508, 15.918], [0.707, 10.473, 17.317], [5.913, 9.063, 15.295], [5.815, 2.786, 19.127], [5.16, 9.562, 20.892], [8.626, 5.264, 12.128], [1.396, 3.358, 16.145], [9.43, 9.684, 17.014], [1.477, 2.529, 13.312], [9.533, 1.398, 13.681], [9.894, 4.103, 13.961], [3.94, 4.396, 14.983]]}, "structure_after_r2SCAN": {"cell_angstrom": [10.5, 10.5, 30.0], "elements": "O O O Si O O O Si Si Si O O O O Si O O O O O O O O O O Si Si O O O Si Si O Si O O Si O O O Si Si Si O Si O O Si O O O O O O O O Si O Si O O Si Si O Si O Si Si O Si O O O Hf O O Hf O O Hf O O O Hf O O Hf Hf Hf O O Hf Hf O O O Hf Hf O O O O O O O Hf O Hf Hf Hf O O O O O O O Hf O O Hf O O Hf O Hf O O O Hf Hf O Hf O O O O O O O O Hf Hf O O O O O Nb Nb O Th O Th O O Nb O O O Nb Nb Nb O O O O O O O O", "tags": "100111011010110110000010100110101110001000001010011100100010110000110111221221111112122221112211212222122111121212221111221121111111212112222121111111111111111111111111111", "positions_angstrom": [[6.486, 4.74, 18.508], [8.244, 7.063, 5.27], [1.873, 1.411, 7.089], [2.194, 5.464, 11.649], [9.237, 6.387, 14.186], [2.335, 6.275, 10.274], [1.326, 9.439, 7.358], [7.672, 6.287, 11.198], [9.532, 2.501, 9.668], [7.905, 9.722, 8.565], [7.684, 9.677, 14.642], [9.821, 8.393, 6.548], [8.171, 7.753, 11.587], [2.023, 3.913, 11.256], [4.308, 3.884, 6.478], [2.286, 1.256, 11.053], [4.586, 4.101, 10.62], [9.495, 9.501, 8.894], [7.973, 9.884, 5.354], [5.726, 4.216, 5.754], [7.394, 2.097, 5.622], [3.8, 10.243, 7.583], [4.468, 2.408, 16.398], [7.485, 3.846, 7.671], [7.599, 5.938, 9.595], [7.238, 3.66, 6.058], [0.405, 1.994, 6.838], [10.469, 2.41, 10.997], [6.543, 1.898, 14.738], [1.698, 5.361, 7.825], [4.51, -0.095, 12.359], [2.68, 9.256, 8.206], [3.613, 5.625, 12.441], [1.984, 10.158, 11.16], [8.345, 1.55, 10.106], [7.784, 0.582, 7.684], [1.443, 4.853, 6.294], [3.001, 4.612, 5.784], [6.194, 5.91, 11.793], [8.394, 4.509, 5.28], [8.338, 4.94, 8.529], [3.43, 1.327, 7.478], [1.965, 6.646, 8.764], [0.536, 7.417, 8.821], [8.221, 3.51, 16.682], [4.382, 4.26, 8.082], [9.267, 4.088, 9.526], [0.031, 8.687, 7.95], [7.431, 8.528, 7.526], [2.317, 9.577, 9.716], [6.831, 7.324, 15.273], [5.103, 0.575, 11.039], [0.649, 3.451, 6.201], [0.347, 5.81, 5.491], [7.042, 9.997, 9.899], [4.195, 2.248, 6.391], [9.213, 5.822, 5.806], [9.158, 5.789, 7.433], [4.98, 4.857, 11.99], [9.852, 1.128, 5.958], [0.86, 5.929, 12.483], [1.444, 2.478, 11.616], [8.248, 0.815, 6.13], [3.086, 7.684, 8.145], [8.273, 8.459, 6.111], [10.147, 2.132, 8.233], [9.925, 5.469, 13.087], [4.748, 3.168, 9.312], [3.798, 1.894, 8.95], [6.669, 1.061, 10.492], [0.48, 9.868, 11.598], [3.132, 9.582, 12.144], [8.789, 0.813, 21.966], [4.865, 9.65, 22.667], [7.182, 0.098, 18.411], [3.591, 2.507, 23.864], [5.064, 5.97, 22.354], [2.09, 9.536, 20.25], [9.136, 7.688, 21.639], [2.817, 4.556, 20.015], [9.357, 5.654, 19.746], [7.098, 2.422, 17.236], [9.51, 1.203, 17.846], [2.485, 7.533, 23.61], [7.431, 4.692, 15.928], [0.697, 4.183, 22.171], [4.958, 2.437, 22.324], [7.419, 0.77, 23.502], [0.027, 6.179, 22.154], [1.42, 4.394, 18.433], [4.623, 2.338, 20.276], [6.234, 6.029, 17.008], [2.245, 4.186, 23.473], [3.046, 9.488, 24.059], [8.575, 3.757, 21.704], [6.892, 6.39, 21.29], [10.126, 2.381, 22.431], [3.051, 0.713, 19.854], [5.664, 7.918, 23.156], [6.513, 5.758, 23.851], [3.451, 4.09, 21.828], [5.979, 4.156, 21.947], [9.453, 6.962, 16.805], [8.379, 9.291, 23.464], [0.79, 8.128, 22.701], [0.016, 5.905, 18.116], [2.056, 2.454, 19.97], [7.66, 0.537, 16.4], [7.594, 4.812, 20.22], [7.64, 7.392, 23.025], [1.363, 8.802, 16.424], [8.787, 2.44, 23.984], [9.97, 8.788, 14.1], [1.114, 2.516, 24.036], [1.215, 5.941, 23.915], [0.769, 0.524, 22.496], [4.556, 0.772, 18.424], [5.567, 9.307, 18.552], [4.058, 8.224, 15.235], [4.298, 5.827, 16.639], [9.876, 9.62, 21.902], [3.518, 7.56, 21.952], [1.599, 7.14, 18.432], [2.78, 7.387, 16.657], [5.802, -0.173, 24.242], [2.916, 4.198, 16.513], [7.064, 2.639, 19.754], [3.951, 3.797, 18.342], [9.438, 3.977, 17.655], [2.908, 7.747, 19.966], [0.543, 2.541, 18.526], [6.525, 7.655, 18.027], [7.551, 4.084, 23.349], [4.195, 5.995, 20.099], [6.082, 0.709, 21.937], [1.622, 6.134, 20.728], [5.561, 9.337, 13.033], [6.312, 2.522, 23.832], [8.943, 5.816, 23.361], [3.468, 0.711, 21.988], [3.67, 5.798, 23.873], [8.496, 1.009, 19.706], [2.344, 0.906, 23.635], [9.543, 9.87, 19.992], [6.148, 2.398, 9.641], [0.58, 0.58, 15.432], [5.567, 3.734, 13.066], [1.677, 5.765, 16.234], [8.867, 7.943, 15.269], [4.691, 2.485, 14.557], [4.14, 0.982, 13.57], [7.865, 2.894, 13.245], [5.837, 10.015, 16.352], [8.916, 9.819, 12.321], [7.205, 1.108, 12.106], [3.813, 8.341, 18.136], [0.308, 2.304, 14.656], [1.571, 0.74, 18.157], [9.993, 2.297, 20.2], [8.898, 2.475, 15.563], [0.399, 10.2, 17.022], [5.734, 8.844, 14.848], [5.438, 2.556, 18.578], [4.864, 9.298, 20.417], [8.705, 5.194, 11.98], [1.224, 2.936, 16.222], [9.095, 9.526, 16.674], [1.513, 2.311, 13.244], [9.484, 1.338, 13.451], [10.03, 3.984, 13.759], [3.429, 3.902, 14.602]]}, "run_times": ["melt and quench of 2 cells with the learned potential PET-MAD, 64 runs (171 atoms): 2,318 to 5,538 s each on 4 vCPUs (AMD EPYC, Intel Xeon).", "r²SCAN relaxation, 128 runs (171 atoms): 137 to 704 s each on 16 vCPUs (AMD EPYC, Intel Xeon).", "HSE06 single point, 4 runs (171 atoms): 494 to 1,164 s each on 16 vCPUs (AMD EPYC, Intel Xeon)."]}